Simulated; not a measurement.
{"material": "In(101) on Al₂O₃(11−20) (corundum structure)", "family": "metal films on oxides and halides", "design": {"metal": "In(101)", "substrate": "Al2O3(11-20)"}, "interface": "In(101) on Al₂O₃(11−20) (corundum structure)", "metal_structure": "body-centred tetragonal", "model": "A clean film on a clean face, at 0 K. It is strained to a common cell with at least six of its atoms to a layer, and never to a smaller one or a multiple of that, even where the two lattices match, so it usually meets the face at many different sites. The work of adhesion is the work to part them, or twice the metal's surface energy if that is less. The contact angle follows from it by the Young–Dupré equation.", "method": "r²SCAN+rVV10 with PAW at 450 eV, in the DFT code. The learned potential PET-MAD searched for the face's reconstruction and the film's placing, and DFT relaxed the lowest that it found, with the ceramic's lower half held and the film's outer layers rigid. There is no dipole correction. Each material's crystal and surface energy, and an insulator's band edges, were calculated once beforehand, and aren't among this design's timed runs.", "check_against_measurements": {"summary": "The work of adhesion was compared with published wetting, mostly read at second hand (Harding 1970, Ogino 1973, Li 1992, Gladkikh 2015, and others). Nearly all is of liquid drops, whose works were divided by 0.78, the median ratio of the liquids' measured tensions to the calculated surface energies. On 46 pairs, changes were 0.73 J/m² off, against 0.84 for predicting none, but changes of substrate alone were no better than predicting none, and Fe, Co and Ni on silica came out about 1 J/m² too low. So the least change is supported only for a change of metal. A single contact angle, fitted to all pairs, does better, at 0.60. Pairs that reacted in the laboratory were left out, though some are allowed here, such as Ti on MgO. The angle was not scored, and the height and the barrier are unchecked. Three pairs that were found later, on Y₂O₃ and BaTiO₃, were missed by 0.4 to 0.6 J/m², and leave those figures nearly as they are. Only 16 of the listed crystals were compared, so the rest are unchecked, as are films of Sb, Bi and compounds.", "properties": {"work of adhesion": {"bar": "missed, with an error in a change of 0.73 J/m² where at most 0.45 was allowed, and 73% of signs right where 80% were needed", "least_change_taken_as_resolved": "0.8 J/m²"}}, "failed": {"a work of adhesion's change between two substrates": "an error in a change of 0.68 J/m², against a bar of 0.45 and 0.60 for predicting no change"}}, "caution": "Some of these results are doubtful; see the notes after them.", "work_of_adhesion_J_per_m2": 0.56, "work_to_part_J_per_m2": 0.56, "work_to_part_before_sides_relax_J_per_m2": 0.93, "work_to_part_by_PET_MAD_J_per_m2": 0.3, "given_back_as_sides_relax_J_per_m2": {"film": 0.15, "ceramic": 0.23}, "contact_angle_degrees": 86, "metal_surface_energy_J_per_m2": 0.52, "ceramic_surface_energy_mean_of_both_faces_J_per_m2": 2.51, "first_layer_above_highest_ceramic_atom_angstrom": 2.36, "first_layer_to_nearest_ceramic_atom": {"In–O": {"least_angstrom": 2.25, "mean_angstrom": 2.84, "film_atoms": 11, "film_atoms_near_the_least": 3, "near_means_within_angstrom": 0.35}, "In–Al": {"least_angstrom": 2.93, "mean_angstrom": 3.54, "film_atoms": 11, "film_atoms_near_the_least": 2, "near_means_within_angstrom": 0.35}}, "in_the_top_angstrom_of_a_cell_of_the_bare_face": "3 O and 4 Al", "area_angstrom2": 106.8, "film_principal_strains": [0.0138, 0.0078], "angle_as_laid_between_film_shortest_in_plane_bond_and_face_shortest_repeat_degrees": 50.7, "k_mesh": [3, 2, 1], "electron_barrier_with_HSE06_edges_eV": 2.93, "ceramic_HSE06_gap_on_its_mesh_eV": 8.16, "barrier_range_over_the_middle_atoms_eV": 0.34, "barrier_definition": "The bulk's HSE06 conduction edge, lined up on the electrostatic potential at the slab's middle atoms, less the slab's r²SCAN+rVV10 Fermi level. The range is the span of those atoms' line-ups. That span is between single sites of a thin, relaxed slab, and isn't the mean's error. In 173 test designs the innermost atoms alone moved the mean by at most about 0.25 eV.", "bulk_HSE06_and_r2SCAN_edges_seconds_on_16_CPUs": 27, "structure_relaxed_by_PET_MAD": {"cell_angstrom": [[-7.506, -5.094, 0.0], [5.945, -10.188, 0.0], [0.0, 0.0, 30.57]], "elements": ["O", "O", "O", "O", "O", "O", "O", "O", "O", "Al", "Al", "Al", "Al", "Al", "Al", "Al", "Al", "Al", "Al", "Al", "Al", "O", "O", "O", "O", "O", "O", "O", "O", "O", "O", "O", "O", "O", "O", "O", "O", "O", "O", "Al", "Al", "Al", "Al", "Al", "Al", "Al", "Al", "Al", "Al", "Al", "Al", "O", "O", "O", "O", "O", "O", "O", "O", "O", "O", "O", "O", "O", "O", "O", "O", "O", "O", "Al", "Al", "Al", "Al", "Al", "Al", "Al", "Al", "Al", "Al", "Al", "Al", "O", "O", "O", "O", "O", "O", "O", "O", "O", "O", "O", "O", "O", "O", "O", "O", "O", "O", "Al", "Al", "Al", "Al", "Al", "Al", "Al", "Al", "Al", "Al", "Al", "Al", "O", "O", "O", "O", "O", "O", "O", "O", "O", "In", "In", "In", "In", "In", "In", "In", "In", "In", "In", "In", "In", "In", "In", "In", "In", "In", "In", "In", "In", "In", "In", "In", "In", "In", "In", "In", "In", "In", "In", "In", "In", "In", "In", "In", "In", "In", "In", "In", "In", "In", "In", "In", "In"], "positions_angstrom": [[-2.789, -10.191, 5.5], [-2.269, -5.097, 5.5], [4.196, -10.191, 5.5], [-5.044, -8.379, 5.752], [-4.524, -3.286, 5.752], [1.941, -8.379, 5.752], [0.51, -1.809, 5.753], [-0.531, -11.997, 5.753], [-0.011, -6.903, 5.753], [-3.434, -8.861, 6.387], [-2.913, -3.767, 6.387], [3.552, -8.861, 6.387], [-1.623, -6.426, 6.388], [-1.103, -1.332, 6.388], [-2.144, -11.52, 6.388], [-5.259, -6.702, 6.476], [1.206, -11.796, 6.476], [1.727, -6.702, 6.476], [0.724, -3.488, 6.475], [-0.317, -13.676, 6.475], [0.204, -8.582, 6.475], [-1.558, -8.411, 7.044], [-1.038, -3.317, 7.044], [-2.079, -13.505, 7.044], [-3.499, -6.872, 7.046], [2.967, -11.966, 7.046], [3.487, -6.872, 7.046], [1.225, -5.094, 7.277], [-5.76, -5.094, 7.277], [0.705, -10.188, 7.277], [1.485, -2.548, 7.971], [0.444, -12.735, 7.971], [0.965, -7.641, 7.971], [-1.271, -5.855, 8.097], [-0.75, -0.761, 8.097], [-1.791, -10.949, 8.097], [-3.785, -9.427, 8.097], [-3.264, -4.333, 8.097], [3.201, -9.427, 8.097], [-6.594, -6.115, 8.82], [-0.129, -11.209, 8.82], [0.392, -6.115, 8.82], [2.059, -4.073, 8.821], [-4.927, -4.073, 8.821], [1.538, -9.167, 8.821], [-1.98, -9.124, 8.76], [-1.46, -4.03, 8.76], [5.006, -9.124, 8.76], [-3.076, -6.158, 8.76], [3.39, -11.252, 8.76], [-3.596, -11.252, 8.76], [0.235, -4.314, 9.521], [-0.806, -14.501, 9.521], [-0.285, -9.407, 9.521], [-4.77, -5.874, 9.521], [1.696, -10.968, 9.521], [2.216, -5.874, 9.521], [-2.527, -7.641, 9.713], [-2.007, -2.547, 9.713], [4.458, -7.641, 9.713], [-2.796, -10.189, 10.288], [-2.26, -5.093, 10.29], [4.198, -10.188, 10.312], [-5.041, -8.425, 10.496], [-4.511, -3.324, 10.489], [1.956, -8.432, 10.499], [0.497, -1.754, 10.503], [-0.543, -11.956, 10.489], [-0.016, -6.854, 10.493], [-3.346, -8.691, 11.184], [-2.817, -3.593, 11.185], [3.633, -8.712, 11.238], [-1.711, -6.59, 11.185], [-1.182, -1.475, 11.238], [-2.24, -11.69, 11.18], [-5.217, -6.588, 11.194], [1.276, -11.697, 11.155], [1.787, -6.614, 11.154], [0.662, -3.573, 11.149], [-0.386, -13.773, 11.156], [0.16, -8.689, 11.184], [-1.53, -8.4, 11.882], [-1.002, -3.3, 11.893], [-2.056, -13.508, 11.901], [-3.522, -6.878, 11.887], [2.946, -11.962, 11.899], [3.456, -6.888, 11.892], [1.226, -5.092, 12.049], [-5.756, -5.08, 12.056], [0.707, -10.196, 12.052], [1.515, -2.53, 12.757], [0.443, -12.734, 12.743], [0.945, -7.646, 12.738], [-1.315, -5.878, 12.956], [-0.799, -0.791, 13.024], [-1.834, -10.973, 12.912], [-3.736, -9.401, 12.942], [-3.223, -4.312, 12.913], [3.247, -9.392, 13.025], [-6.543, -6.154, 13.812], [-0.032, -11.125, 13.487], [0.47, -6.068, 13.545], [1.989, -4.121, 13.527], [-5.027, -4.154, 13.49], [1.471, -9.13, 13.779], [-1.922, -9.029, 13.526], [-1.396, -3.928, 13.538], [5.113, -9.034, 13.58], [-3.129, -6.254, 13.533], [3.284, -11.335, 13.574], [-3.648, -11.362, 13.538], [0.206, -4.388, 14.249], [-0.796, -14.558, 14.294], [-0.375, -9.514, 14.286], [-4.671, -5.757, 14.312], [1.682, -10.909, 14.285], [2.268, -5.79, 14.248], [-2.532, -7.65, 14.475], [-2.083, -2.583, 14.487], [4.536, -7.605, 14.503], [-0.728, -17.711, 16.467], [-2.084, -20.584, 17.121], [-4.246, -15.145, 17.248], [-3.919, -18.101, 16.707], [-5.908, -20.588, 16.95], [1.261, -20.038, 17.192], [-6.003, -12.632, 16.373], [-8.018, -14.965, 17.126], [-7.138, -17.822, 16.96], [-4.069, -22.949, 16.728], [-2.755, -12.414, 16.762], [-1.014, -19.302, 19.704], [-2.106, -22.57, 19.695], [-3.368, -17.057, 19.749], [-4.367, -20.249, 19.777], [-5.316, -23.508, 19.789], [-4.81, -11.649, 19.731], [-5.894, -14.722, 19.742], [-6.669, -18.027, 19.879], [-0.18, -16.198, 19.435], [-9.15, -15.77, 19.849], [-2.346, -13.89, 19.626], [0.198, -18.027, 22.371], [-0.768, -21.269, 22.371], [-2.106, -15.712, 22.371], [-3.072, -18.954, 22.371], [-4.038, -22.195, 22.371], [-3.443, -10.155, 22.371], [-4.409, -13.396, 22.371], [-5.376, -16.638, 22.371], [-6.342, -19.88, 22.371], [-7.679, -14.323, 22.371], [-8.646, -17.564, 22.371], [-1.797, -17.699, 25.07], [-2.763, -20.941, 25.07], [-4.101, -15.384, 25.07], [-5.067, -18.625, 25.07], [-6.034, -21.867, 25.07], [0.507, -20.015, 25.07], [-6.404, -13.068, 25.07], [-7.371, -16.31, 25.07], [-0.831, -14.458, 25.07], [-3.73, -24.182, 25.07], [-3.134, -12.142, 25.07]]}, "structure_relaxed_by_DFT": {"cell_angstrom": [[-7.506, -5.094, 0.0], [5.945, -10.188, 0.0], [0.0, 0.0, 30.57]], "elements": ["O", "O", "O", "O", "O", "O", "O", "O", "O", "Al", "Al", "Al", "Al", "Al", "Al", "Al", "Al", "Al", "Al", "Al", "Al", "O", "O", "O", "O", "O", "O", "O", "O", "O", "O", "O", "O", "O", "O", "O", "O", "O", "O", "Al", "Al", "Al", "Al", "Al", "Al", "Al", "Al", "Al", "Al", "Al", "Al", "O", "O", "O", "O", "O", "O", "O", "O", "O", "O", "O", "O", "O", "O", "O", "O", "O", "O", "Al", "Al", "Al", "Al", "Al", "Al", "Al", "Al", "Al", "Al", "Al", "Al", "O", "O", "O", "O", "O", "O", "O", "O", "O", "O", "O", "O", "O", "O", "O", "O", "O", "O", "Al", "Al", "Al", "Al", "Al", "Al", "Al", "Al", "Al", "Al", "Al", "Al", "O", "O", "O", "O", "O", "O", "O", "O", "O", "In", "In", "In", "In", "In", "In", "In", "In", "In", "In", "In", "In", "In", "In", "In", "In", "In", "In", "In", "In", "In", "In", "In", "In", "In", "In", "In", "In", "In", "In", "In", "In", "In", "In", "In", "In", "In", "In", "In", "In", "In", "In", "In", "In"], "positions_angstrom": [[-2.789, -10.191, 5.5], [-2.269, -5.097, 5.5], [4.196, -10.191, 5.5], [-5.044, -8.379, 5.752], [-4.524, -3.286, 5.752], [1.941, -8.379, 5.752], [0.51, -1.809, 5.753], [-0.531, -11.997, 5.753], [-0.011, -6.903, 5.753], [-3.434, -8.861, 6.387], [-2.913, -3.767, 6.387], [3.552, -8.861, 6.387], [-1.623, -6.426, 6.388], [-1.103, -1.332, 6.388], [-2.144, -11.52, 6.388], [-5.259, -6.702, 6.476], [1.206, -11.796, 6.476], [1.727, -6.702, 6.476], [0.724, -3.488, 6.475], [-0.317, -13.676, 6.475], [0.204, -8.582, 6.475], [-1.558, -8.411, 7.044], [-1.038, -3.317, 7.044], [-2.079, -13.505, 7.044], [-3.499, -6.872, 7.046], [2.967, -11.966, 7.046], [3.487, -6.872, 7.046], [1.225, -5.094, 7.277], [-5.76, -5.094, 7.277], [0.705, -10.188, 7.277], [1.485, -2.548, 7.971], [0.444, -12.735, 7.971], [0.965, -7.641, 7.971], [-1.271, -5.855, 8.097], [-0.75, -0.761, 8.097], [-1.791, -10.949, 8.097], [-3.785, -9.427, 8.097], [-3.264, -4.333, 8.097], [3.201, -9.427, 8.097], [-6.594, -6.115, 8.82], [-0.129, -11.209, 8.82], [0.392, -6.115, 8.82], [2.059, -4.073, 8.821], [-4.927, -4.073, 8.821], [1.538, -9.167, 8.821], [-1.98, -9.124, 8.76], [-1.46, -4.03, 8.76], [5.006, -9.124, 8.76], [-3.076, -6.158, 8.76], [3.39, -11.252, 8.76], [-3.596, -11.252, 8.76], [0.235, -4.314, 9.521], [-0.806, -14.501, 9.521], [-0.285, -9.407, 9.521], [-4.77, -5.874, 9.521], [1.696, -10.968, 9.521], [2.216, -5.874, 9.521], [-2.527, -7.641, 9.713], [-2.007, -2.547, 9.713], [4.458, -7.641, 9.713], [-2.794, -10.188, 10.273], [-2.261, -5.094, 10.276], [4.198, -10.189, 10.291], [-5.038, -8.424, 10.478], [-4.506, -3.322, 10.467], [1.957, -8.433, 10.477], [0.494, -1.756, 10.485], [-0.55, -11.958, 10.467], [-0.023, -6.855, 10.472], [-3.346, -8.692, 11.191], [-2.819, -3.596, 11.192], [3.631, -8.716, 11.24], [-1.709, -6.586, 11.197], [-1.182, -1.473, 11.242], [-2.241, -11.689, 11.186], [-5.219, -6.588, 11.2], [1.271, -11.702, 11.162], [1.779, -6.615, 11.164], [0.667, -3.573, 11.161], [-0.383, -13.769, 11.163], [0.16, -8.689, 11.189], [-1.532, -8.4, 11.87], [-1.004, -3.302, 11.877], [-2.058, -13.507, 11.882], [-3.524, -6.88, 11.872], [2.945, -11.966, 11.88], [3.454, -6.89, 11.874], [1.222, -5.095, 12.036], [-5.75, -5.074, 12.029], [0.694, -10.202, 12.029], [1.501, -2.537, 12.721], [0.441, -12.737, 12.698], [0.949, -7.648, 12.69], [-1.311, -5.879, 12.936], [-0.796, -0.784, 12.992], [-1.836, -10.97, 12.894], [-3.745, -9.408, 12.914], [-3.225, -4.322, 12.898], [3.237, -9.404, 12.983], [-6.549, -6.172, 13.822], [-0.035, -11.13, 13.487], [0.466, -6.098, 13.577], [1.98, -4.123, 13.525], [-5.034, -4.162, 13.488], [1.469, -9.122, 13.767], [-1.924, -9.032, 13.525], [-1.391, -3.938, 13.529], [5.113, -9.042, 13.567], [-3.135, -6.257, 13.532], [3.282, -11.336, 13.561], [-3.649, -11.361, 13.526], [0.214, -4.385, 14.227], [-0.796, -14.562, 14.267], [-0.368, -9.505, 14.255], [-4.696, -5.787, 14.267], [1.676, -10.915, 14.25], [2.264, -5.799, 14.221], [-2.544, -7.654, 14.454], [-2.066, -2.578, 14.446], [4.516, -7.619, 14.466], [-0.66, -17.696, 16.452], [-2.079, -20.625, 17.024], [-4.31, -15.141, 17.175], [-3.777, -18.079, 16.679], [-5.894, -20.521, 16.995], [1.216, -20.135, 17.08], [-6.028, -12.672, 16.26], [-8.023, -14.9, 17.166], [-6.953, -17.675, 16.837], [-4.16, -22.965, 16.706], [-2.681, -12.389, 16.715], [-1.033, -19.129, 19.549], [-2.055, -22.472, 19.632], [-3.457, -16.971, 19.721], [-4.35, -20.201, 19.731], [-5.317, -23.486, 19.688], [-4.812, -11.536, 19.694], [-5.856, -14.642, 19.723], [-6.764, -18.001, 19.761], [-0.224, -16.087, 19.422], [-9.174, -15.734, 19.776], [-2.462, -13.809, 19.574], [0.213, -18.057, 22.271], [-0.753, -21.299, 22.271], [-2.09, -15.742, 22.271], [-3.057, -18.984, 22.271], [-4.023, -22.225, 22.271], [-3.428, -10.185, 22.271], [-4.394, -13.426, 22.271], [-5.36, -16.668, 22.271], [-6.327, -19.91, 22.271], [-7.664, -14.353, 22.271], [-8.63, -17.594, 22.271], [-1.782, -17.729, 24.97], [-2.748, -20.971, 24.97], [-4.085, -15.414, 24.97], [-5.052, -18.655, 24.97], [-6.018, -21.897, 24.97], [0.522, -20.045, 24.97], [-6.389, -13.098, 24.97], [-7.356, -16.34, 24.97], [-0.815, -14.488, 24.97], [-3.715, -24.212, 24.97], [-3.119, -12.172, 24.97]]}, "notes_on_the_results": {"warnings": ["The first layer's atoms have moved sideways against one another by 0.9 Å in rms, so that layer has turned or rearranged under the rest of the film, and the results are for that structure. In PET-MAD this placing takes 0.30 J/m² to part, against a median of 0.29 for all 16.", "Relaxed from where they part, the two sides would give 0.63 J/m². The work to part is less, since a side lies lower when it's relaxed as it was first made."]}, "run_times": ["search of a film's placings with PET-MAD (164 atoms): 297 s on 16 vCPUs (AMD EPYC).", "r²SCAN+rVV10 relaxation of a slab, 5 runs (44 to 164 atoms): 45 to 647 s each on 16 vCPUs (AMD EPYC, Intel Xeon).", "r²SCAN+rVV10 levels of a slab (164 atoms): 76 s on 16 vCPUs (AMD EPYC)."]}